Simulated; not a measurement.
{"formula": "U2SnS6", "space_group": "C2/m", "property": "altermagnetism and spin splitting", "method": {"name": "r²SCAN+rVV10", "program": "dft", "known_error": "Its classing of a given order agreed with a second analysis for all 137 antiferromagnets in our tests, so it is as sure as the calculated order and structure."}, "notes": ["These values belong to the calculated collinear order, which may well not be the real one, and another order would have others.", "The values leave out spin–orbit coupling.", "The remaining notes are on the crystal's structure and ground state.", "A partly filled 5f shell has several states in r²SCAN, and a calculation can end in one that is up to 0.1 eV per atom above the lowest, with another gap and another ranking of the magnetic orders.", "The moments on uranium are the spins alone, without the orbital moment, which opposes the spin and is usually as large or larger. The real moments on uranium, and their order, may be quite different, or they may vanish.", "r²SCAN puts the filled 5f levels of uranium too high and the empty ones too low, so the real gap may be much wider than r²SCAN's.", "With spin–orbit coupling a gap in r²SCAN+rVV10 is usually too narrow, so it needn't be nearer the real one than the gap without.", "r²SCAN+rVV10 can choose the wrong magnetic order, or give one to a crystal that really has none."], "caution": "The crystal's structure or ground state is in some doubt; see the notes after the results.", "values": {"is_altermagnet": false, "largest_spin_moment_within_a_sphere_μB": 1.26}, "structure": {"cell": {"a": 6.991, "b": 11.689, "c": 7.188, "beta": 116.85}, "sites": [["U", "4g", 0, 0.1696, 0], ["Sn", "2c", 0, 0, 0.5], ["S", "4i", 0.2156, 0, 0.2473], ["S", "8j", 0.2148, 0.176, 0.7827]], "relaxed_in": "r²SCAN+rVV10", "starting_structure": "a calculated one from the Alexandria database"}, "ground_state": {"method": "r²SCAN+rVV10", "program": "dft", "energy_above_hull_meV_per_atom": 152, "magnetic_order": "antiferromagnetic", "kind_of_order_is_decided_in_this_method": false}, "notes_on_the_results": {"notes": ["In the calculated order, spins are opposed in all of the U–U pairs at 3.97 Å. The real crystal's pattern can be another.", "It isn't an altermagnet, since a translation takes one spin's atoms to the other's, which makes the two spins' bands the same at every k-point. None of the orders that were searched is one.", "The remaining notes are on the crystal's structure and ground state.", "Its orders lie further apart than couplings of spins could put them, mostly by their fillings of the 5f orbitals, so the order is in doubt."]}}